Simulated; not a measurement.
{"formula": "RaPo", "space_group": "Fm-3m", "property": "refractive index and optical absorption", "method": {"name": "r²SCAN+rVV10 by independent particles, moved to HSE06's gap, without excitons, local fields, phonons or spin–orbit coupling", "program": "dft", "known_error": "In our tests on 54 crystals with direct gaps over 1.2 eV, it missed the refractive index measured below the gap by 3% on average, while Abbe numbers were about a quarter too high, and absorption near the edge was often only half the measured."}, "notes": ["The onsets share the error of HSE06's gap. We have no test against measurement on compounds of Po or At, and in our tests on 56 of Tl, Pb or Bi, HSE06 without spin–orbit coupling missed the measured gap by 0.5 eV on average, and was usually too wide.", "The remaining notes are on the crystal's structure and ground state.", "Nearly all the compounds of Po and Ra from which the hull is built are copies of like elements' compounds, so a missing competing phase is likelier than usual.", "Without spin–orbit coupling, the gap in r²SCAN+rVV10 of a compound of Pb, Bi or Po can be far wider than the real one, as it is in PbTe and Bi₂Te₃.", "With spin–orbit coupling a gap in r²SCAN+rVV10 is usually too narrow, so it needn't be nearer the real one than the gap without."], "caution": "Some of these results are doubtful; see the notes after them.", "values": {"refractive_index_at_long_wavelengths": 2.47, "electronic_permittivity": 6.1, "refractive_index_at_589_nm": 2.84, "abbe_number": null, "onset_of_direct_absorption_at_1_per_μm_eV": 2.25, "onset_above_band_gap_eV": 0.04, "onset_of_direct_absorption_at_10_per_μm_eV": 2.55, "direct_absorption_at_589_nm_per_μm": 0, "efficiency_of_an_ideal_solar_cell_0.5_μm_thick_by_direct_absorption_percent": 17.0}, "structure": {"cell": {"a": 7.348}, "sites": [["Ra", "4a", 0, 0, 0], ["Po", "4b", 0.5, 0.5, 0.5]], "relaxed_in": "r²SCAN+rVV10", "starting_structure": "a guess, made by putting other elements into another crystal's structure, with its cell estimated from like compounds, by learned potentials and a fit to DFT's volumes"}, "ground_state": {"method": "r²SCAN+rVV10", "program": "dft", "energy_above_hull_meV_per_atom": 0, "magnetic_order": "none"}, "notes_on_the_results": {"notes": ["Every transition is moved up by 0.13 eV, which makes the least direct gap 2.21 eV, as in HSE06. That is also its band gap.", "The transition across r²SCAN+rVV10's least direct gap, at Γ, is allowed: its Kane energy 2|p|²/m is 11.63 eV, as a mean over polarisations. That is summed over the 3 transitions within about 0.03 eV of the lowest.", "Up to 9 eV, the mean ε₂, smoothed by 0.1 eV, has peaks of 8.7 at 4.9 eV and 8.5 at 5.9 eV.", "The index rises by 0.4289 from 656 to 486 nm, for an Abbe number of 4.3, which doesn't count, since the crystal absorbs at or near those wavelengths.", "Sunlight (AM1.5G) offers 10.5 mA/cm² above the band gap of 2.21 eV, of which a film 500 nm thick on a mirror, with no reflection at its front, absorbs 9.7. With only the radiative loss of a perfect absorber with that gap, a film's efficiency would be 17.0%.", "Spin–orbit coupling, which is left out, narrows the least direct gap by 0.81 eV, and may move the onsets by as much. The absorption at 589 nm could then be much stronger. A solar cell's efficiency could be far from this one."]}, "run_times": {"this_property": ["HSE06 single point with band energies (2 atoms, 5×5×5 k-mesh, bands at 1 k-point): 9 s on 16 vCPUs (AMD EPYC).", "r²SCAN+rVV10 single point with independent-particle optics, 2 runs (2 atoms, 6×6×6 k-mesh): 8 s (1 k-point for the optics, 11 empty bands) and 12 s (22 empty bands, k·p interpolation between the k-points) on 4 vCPUs (AMD EPYC).", "Together these used 3.7 vCPU-minutes."]}}